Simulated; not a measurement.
{"formula": "CaGe2O5", "space_group": "P-1", "property": "shifts of the vibrations at Γ with pressure", "method": {"name": "harmonic modes at Γ, from force constants by perturbation theory in r²SCAN, in cells with 2% less and more volume, with the shape and atoms relaxed", "program": "The DFT code, with our own scripts for the modes and their slopes", "known_error": "In our tests on 14 insulators without moments, half of 62 measured slopes, all under 10 cm⁻¹ per GPa, were met within 0.4, and nine in ten within 1.1."}, "notes": ["A Grüneisen parameter is −d ln ν/d ln V, and a slope is that times the frequency over the bulk modulus, both at zero pressure and 0 K.", "In our tests, two codes' Grüneisen parameters differed by up to 0.15 for lines above 170 cm⁻¹, and mostly by up to 0.4 for those from 90 to 150, and none under 90 was compared. For a line near 90 cm⁻¹ that pressure softens fast, they were −5.9 and −4.4.", "Polar modes are taken at their transverse frequencies.", "The cell's angles change too, so the axes' changes needn't add up to the volume's.", "The remaining notes are on the crystal's structure and ground state.", "The gap in r²SCAN is typically 20 to 30% too narrow, by our tests."], "caution": "Some of these results are doubtful; see the notes after them.", "structure": {"cell": {"a": 5.424, "b": 5.536, "c": 6.882, "alpha": 105.19, "beta": 101.96, "gamma": 106.73}, "sites": [["Ca", "2i", 0.3387, 0.6807, 0.2308], ["Ge", "1a", 0, 0, 0], ["Ge", "1b", 0, 0, 0.5], ["Ge", "2i", 0.3113, 0.6807, 0.7421], ["O", "2i", 0.068, 0.9299, 0.2459], ["O", "2i", 0.0787, 0.6851, 0.8849], ["O", "2i", 0.2597, 0.3571, 0.5812], ["O", "2i", 0.3, 0.8867, 0.589], ["O", "2i", 0.3777, 0.2346, 0.0656]], "relaxed_in": "r²SCAN", "starting_structure": "a measured one from the Crystallography Open Database"}, "values": {"highest_mode_slope_cm-1_per_GPa": 6.3, "highest_mode_gruneisen_parameter": 0.91, "least_gruneisen_parameter_of_modes_from_50_cm-1": null, "modes": [{"frequency_cm-1": 102, "symmetry": "Ag", "allowed_in": "Raman", "gruneisen_parameter": null, "slope_cm-1_per_GPa": null, "kinetic_energy_and_motion": "Ca 58%, O 32%"}, {"frequency_cm-1": 121, "symmetry": "Ag", "allowed_in": "Raman", "gruneisen_parameter": -0.4, "slope_cm-1_per_GPa": -0.4, "kinetic_energy_and_motion": "O 54%, Ge 39%"}, {"frequency_cm-1": 139, "symmetry": "Au", "allowed_in": "infrared", "gruneisen_parameter": null, "slope_cm-1_per_GPa": null, "kinetic_energy_and_motion": "Ca 66%, Ge 22%"}, {"frequency_cm-1": 151, "symmetry": "Ag", "allowed_in": "Raman", "gruneisen_parameter": 2.1, "slope_cm-1_per_GPa": 2.5, "kinetic_energy_and_motion": "Ge 41%, O 40%, Ca 19%"}, {"frequency_cm-1": 178, "symmetry": "Au", "allowed_in": "infrared", "gruneisen_parameter": -0.08, "slope_cm-1_per_GPa": -0.1, "kinetic_energy_and_motion": "Ge 61%, O 29%"}, {"frequency_cm-1": 183, "symmetry": "Au", "allowed_in": "infrared", "gruneisen_parameter": 1.01, "slope_cm-1_per_GPa": 1.5, "kinetic_energy_and_motion": "Ge 60%, O 22%, Ca 17%"}, {"frequency_cm-1": 187, "symmetry": "Ag", "allowed_in": "Raman", "gruneisen_parameter": -0.02, "slope_cm-1_per_GPa": 0.0, "kinetic_energy_and_motion": "Ge 44%, Ca 35%, O 21%"}, {"frequency_cm-1": 211, "symmetry": "Au", "allowed_in": "infrared", "gruneisen_parameter": 0.65, "slope_cm-1_per_GPa": 1.1, "kinetic_energy_and_motion": "Ca 48%, Ge 37%, O 15%"}, {"frequency_cm-1": 231, "symmetry": "Ag", "allowed_in": "Raman", "gruneisen_parameter": 2.0, "slope_cm-1_per_GPa": 3.7, "kinetic_energy_and_motion": "O 62%, Ca 29%"}, {"frequency_cm-1": 245, "symmetry": "Au", "allowed_in": "infrared", "gruneisen_parameter": 0.44, "slope_cm-1_per_GPa": 0.9, "kinetic_energy_and_motion": "O 57%, Ge 30%"}, {"frequency_cm-1": 258, "symmetry": "Ag", "allowed_in": "Raman", "gruneisen_parameter": 1.33, "slope_cm-1_per_GPa": 2.8, "kinetic_energy_and_motion": "Ca 68%, Ge 17%"}, {"frequency_cm-1": 258, "symmetry": "Au", "allowed_in": "infrared", "gruneisen_parameter": 1.14, "slope_cm-1_per_GPa": 2.3, "kinetic_energy_and_motion": "O 73%, Ge 20%"}, {"frequency_cm-1": 261, "symmetry": "Au", "allowed_in": "infrared", "gruneisen_parameter": 0.5, "slope_cm-1_per_GPa": 1.0, "kinetic_energy_and_motion": "Ge 59%, O 29%"}, {"frequency_cm-1": 270, "symmetry": "Au", "allowed_in": "infrared", "gruneisen_parameter": 0.99, "slope_cm-1_per_GPa": 2.1, "kinetic_energy_and_motion": "Ge 45%, Ca 31%, O 25%"}, {"frequency_cm-1": 272, "symmetry": "Ag", "allowed_in": "Raman", "gruneisen_parameter": 0.98, "slope_cm-1_per_GPa": 2.1, "kinetic_energy_and_motion": "O 54%, Ge 27%, Ca 19%"}, {"frequency_cm-1": 289, "symmetry": "Ag", "allowed_in": "Raman", "gruneisen_parameter": 1.58, "slope_cm-1_per_GPa": 3.6, "kinetic_energy_and_motion": "O 47%, Ca 43%"}, {"frequency_cm-1": 298, "symmetry": "Au", "allowed_in": "infrared", "gruneisen_parameter": 1.56, "slope_cm-1_per_GPa": 3.7, "kinetic_energy_and_motion": "Ge 54%, O 43%"}, {"frequency_cm-1": 308, "symmetry": "Au", "allowed_in": "infrared", "gruneisen_parameter": 0.49, "slope_cm-1_per_GPa": 1.2, "kinetic_energy_and_motion": "Ge 66%, O 32%"}, {"frequency_cm-1": 313, "symmetry": "Au", "allowed_in": "infrared", "gruneisen_parameter": 0.36, "slope_cm-1_per_GPa": 0.9, "kinetic_energy_and_motion": "O 60%, Ge 34%"}, {"frequency_cm-1": 316, "symmetry": "Ag", "allowed_in": "Raman", "gruneisen_parameter": 0.92, "slope_cm-1_per_GPa": 2.3, "kinetic_energy_and_motion": "O 71%, Ge 21%"}, {"frequency_cm-1": 330, "symmetry": "Au", "allowed_in": "infrared", "gruneisen_parameter": 0.64, "slope_cm-1_per_GPa": 1.7, "kinetic_energy_and_motion": "O 66%, Ge 27%"}, {"frequency_cm-1": 337, "symmetry": "Au", "allowed_in": "infrared", "gruneisen_parameter": 0.82, "slope_cm-1_per_GPa": 2.2, "kinetic_energy_and_motion": "O 43%, Ge 33%, Ca 24%"}, {"frequency_cm-1": 343, "symmetry": "Ag", "allowed_in": "Raman", "gruneisen_parameter": 0.74, "slope_cm-1_per_GPa": 2.0, "kinetic_energy_and_motion": "O 95%"}, {"frequency_cm-1": 353, "symmetry": "Ag", "allowed_in": "Raman", "gruneisen_parameter": 1.2, "slope_cm-1_per_GPa": 3.4, "kinetic_energy_and_motion": "O 96%"}, {"frequency_cm-1": 385, "symmetry": "Au", "allowed_in": "infrared", "gruneisen_parameter": 0.3, "slope_cm-1_per_GPa": 0.9, "kinetic_energy_and_motion": "O 74%, Ge 21%"}, {"frequency_cm-1": 412, "symmetry": "Ag", "allowed_in": "Raman", "gruneisen_parameter": 0.67, "slope_cm-1_per_GPa": 2.2, "kinetic_energy_and_motion": "O 88%"}, {"frequency_cm-1": 426, "symmetry": "Au", "allowed_in": "infrared", "gruneisen_parameter": 1.61, "slope_cm-1_per_GPa": 5.5, "kinetic_energy_and_motion": "O 75%, Ge 24%"}, {"frequency_cm-1": 438, "symmetry": "Au", "allowed_in": "infrared", "gruneisen_parameter": 0.69, "slope_cm-1_per_GPa": 2.4, "kinetic_energy_and_motion": "O 86%"}, {"frequency_cm-1": 452, "symmetry": "Ag", "allowed_in": "Raman", "gruneisen_parameter": 0.99, "slope_cm-1_per_GPa": 3.6, "kinetic_energy_and_motion": "O 85%"}, {"frequency_cm-1": 464, "symmetry": "Ag", "allowed_in": "Raman", "gruneisen_parameter": 1.07, "slope_cm-1_per_GPa": 4.0, "kinetic_energy_and_motion": "O 96%"}, {"frequency_cm-1": 470, "symmetry": "Au", "allowed_in": "infrared", "gruneisen_parameter": 0.59, "slope_cm-1_per_GPa": 2.2, "kinetic_energy_and_motion": "O 64%, Ge 35%"}, {"frequency_cm-1": 481, "symmetry": "Au", "allowed_in": "infrared", "gruneisen_parameter": 1.08, "slope_cm-1_per_GPa": 4.2, "kinetic_energy_and_motion": "O 65%, Ge 34%; stretches Ge–O"}, {"frequency_cm-1": 491, "symmetry": "Ag", "allowed_in": "Raman", "gruneisen_parameter": 0.89, "slope_cm-1_per_GPa": 3.5, "kinetic_energy_and_motion": "O 95%"}, {"frequency_cm-1": 532, "symmetry": "Ag", "allowed_in": "Raman", "gruneisen_parameter": 0.82, "slope_cm-1_per_GPa": 3.5, "kinetic_energy_and_motion": "O 92%"}, {"frequency_cm-1": 548, "symmetry": "Au", "allowed_in": "infrared", "gruneisen_parameter": 1.15, "slope_cm-1_per_GPa": 5.0, "kinetic_energy_and_motion": "O 90%"}, {"frequency_cm-1": 659, "symmetry": "Ag", "allowed_in": "Raman", "gruneisen_parameter": 1.45, "slope_cm-1_per_GPa": 7.6, "kinetic_energy_and_motion": "O 92%; stretches Ge–O"}, {"frequency_cm-1": 706, "symmetry": "Ag", "allowed_in": "Raman", "gruneisen_parameter": 0.58, "slope_cm-1_per_GPa": 3.3, "kinetic_energy_and_motion": "O 86%; stretches Ge–O"}, {"frequency_cm-1": 709, "symmetry": "Au", "allowed_in": "infrared", "gruneisen_parameter": 0.75, "slope_cm-1_per_GPa": 4.2, "kinetic_energy_and_motion": "O 86%; stretches Ge–O"}, {"frequency_cm-1": 735, "symmetry": "Au", "allowed_in": "infrared", "gruneisen_parameter": 0.9, "slope_cm-1_per_GPa": 5.3, "kinetic_energy_and_motion": "O 87%; stretches Ge–O"}, {"frequency_cm-1": 743, "symmetry": "Ag", "allowed_in": "Raman", "gruneisen_parameter": 0.98, "slope_cm-1_per_GPa": 5.8, "kinetic_energy_and_motion": "O 86%; stretches Ge–O"}, {"frequency_cm-1": 753, "symmetry": "Au", "allowed_in": "infrared", "gruneisen_parameter": 1.04, "slope_cm-1_per_GPa": 6.3, "kinetic_energy_and_motion": "O 86%; stretches Ge–O"}, {"frequency_cm-1": 813, "symmetry": "Au", "allowed_in": "infrared", "gruneisen_parameter": 1.01, "slope_cm-1_per_GPa": 6.6, "kinetic_energy_and_motion": "O 92%; stretches Ge–O"}, {"frequency_cm-1": 821, "symmetry": "Au", "allowed_in": "infrared", "gruneisen_parameter": 0.76, "slope_cm-1_per_GPa": 5.0, "kinetic_energy_and_motion": "O 97%; stretches Ge–O"}, {"frequency_cm-1": 825, "symmetry": "Ag", "allowed_in": "Raman", "gruneisen_parameter": 0.57, "slope_cm-1_per_GPa": 3.7, "kinetic_energy_and_motion": "O 100%; stretches Ge–O"}, {"frequency_cm-1": 875, "symmetry": "Ag", "allowed_in": "Raman", "gruneisen_parameter": 0.91, "slope_cm-1_per_GPa": 6.3, "kinetic_energy_and_motion": "O 93%; stretches Ge–O"}], "bulk_modulus_GPa": 125, "percent_change_of_axes_for_1_percent_of_volume": {"a": 0.52, "b": 0.12, "c": 0.36}}, "ground_state": {"method": "r²SCAN", "program": "dft", "energy_above_hull_meV_per_atom": 0, "magnetic_order": "none"}, "notes_on_the_results": {"notes": ["The lines at 102 and 139 cm⁻¹ move too unevenly on the two sides to have a single slope. Squeezing and stretching give Grüneisen parameters of 8.14 and 4.23 at 102 cm⁻¹; 4.29 and 2.08 at 139 cm⁻¹. Any other figure for such a line is the mean of the two sides', and counts as no value.", "A separate calculation of its harmonic spectrum, by frozen waves, found no imaginary mode at its own wavevectors."]}, "run_times": {"this_property": ["r²SCAN relaxation in a fixed cell, 11 runs (16 atoms, 245 k-points): from 16 s (2 steps) to 33 s (5 steps) on 16 vCPUs (AMD EPYC), summing to 4.8 min.", "r²SCAN DFPT Γ-point phonons with their ground state, 3 runs (16 atoms, 60 k-points): 25 to 31 s each on 16 vCPUs (AMD EPYC), summing to 85 s.", "Together these used 99 vCPU-minutes."]}}